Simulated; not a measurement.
{"formula": "PuOsGeH2", "space_group": "Cmcm", "property": "magnetic ground state among collinear orders", "method": {"name": "r²SCAN", "program": "dft", "known_error": "On compounds of Ce, Yb and the actinides in our tests, it told rightly whether a magnet has a net moment or is an antiferromagnet in 29 of 41, and gave moments to 30 of 43 that have no magnetic order."}, "notes": ["The moments are spins alone, and a site's is that within a sphere whose radius is about 0.4 of its atom's shortest bond.", "The values with spin–orbit coupling rest on a further run, with no atom moved and the spins started along c. All the others leave it out. A small change in an actinide's spin doesn't show that the coupling matters little.", "A partly filled 5f shell has several states in r²SCAN, and a calculation can end in one that is up to 0.1 eV per atom above the lowest, with another gap and another ranking of the magnetic orders. In our tests, r²SCAN's volumes for metals with moments on plutonium ran from 6% too small to 10% too large.", "The moments on plutonium are the spins alone, without the orbital moment, which opposes the spin and is usually as large or larger. The real moments on plutonium, and their order, may be quite different, and in many such metals they vanish. With five 5f electrons plutonium's real moment is about 1 μB at most, and with six it is zero, so a larger spin here doesn't mean a larger real moment.", "The fillings of the 5f orbitals in these states weren't compared, so some of the difference between them may not be a coupling of the spins.", "DFT can miss strong correlation in the 5f bands of plutonium, so the real states at the Fermi level may be quite different.", "r²SCAN can give a metal moments that are too large, or that the real one lacks, and can choose the wrong order."], "caution": "Some of these results are doubtful; see the notes after them.", "structure": {"cell": {"a": 3.98, "b": 10.633, "c": 5.862}, "sites": [["Pu", "4c", 0, 0.2945, 0.25], ["Os", "4a", 0, 0, 0], ["Ge", "4c", 0, 0.5787, 0.25], ["H", "8f", 0, 0.1588, 0.5601]], "relaxed_in": "r²SCAN", "starting_structure": "a calculated one from the Alexandria database"}, "values": {"magnetic_order": "antiferromagnetic", "kind_of_order_is_decided_in_this_method": true, "net_moment_μB_per_formula_unit": 0.0, "site_moments_μB": {"Pu": [4.35, -4.35]}, "with_spin_orbit": {"sizes_of_spin_moments_μB": {"Pu": 4.12}}, "without_it_on_the_same_k_points": {"sizes_of_spin_moments_μB": {"Pu": 4.35}}, "list_of_orders": [{"order": "the ground state's order (spins opposed in half of the Pu–Pu pairs at 3.67 Å, all at 3.99 Å and all at 5.25 Å)", "energy_meV_per_magnetic_atom": -29}, {"order": "spins opposed in half of the Pu–Pu pairs at 3.67 Å, all at 3.99 Å and half at 5.25 Å", "energy_meV_per_magnetic_atom": -22}, {"order": "spins opposed in none of the Pu–Pu pairs at 3.67 Å, none at 3.99 Å and all at 5.25 Å", "energy_meV_per_magnetic_atom": -11.8}, {"order": "spins opposed in half of the Pu–Pu pairs at 3.67 Å, all at 3.99 Å and none at 5.25 Å", "energy_meV_per_magnetic_atom": -11.6}, {"order": "parallel spins", "energy_meV_per_magnetic_atom": 0}, {"order": "spins opposed in all of the Pu–Pu pairs at 3.67 Å, none at 3.99 Å and none at 5.25 Å", "energy_meV_per_magnetic_atom": 12.1}]}, "ground_state": {"method": "r²SCAN", "program": "dft", "energy_above_hull_meV_per_atom": 4}, "notes_on_the_results": {"notes": ["By their coarse meshes of k-points, the list's energies can be several meV off.", "Spins are opposed in half of the Pu–Pu pairs at 3.67 Å and in all at 3.98 Å. The spins form (110) layers 1.5 to 2.2 Å apart, two up and two down.", "This is the lowest state found from nine collinear starts. The list's distances and energies, per Pu, are from rougher runs with fewer k-points, on the structure relaxed from parallel spins. With the two compared states relaxed and with the full k-points, this state lies 29 meV per Pu below parallel spins. The list leaves out further states, from +3.2 up.", "In its magnetic order, a distortion shifts atoms by up to 0.03 Å, which is averaged out in the structure that is given.", "Spin–orbit coupling takes the ground state's density of states at the Fermi level from 0.27 to 0.37 per eV per atom."]}}